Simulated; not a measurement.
{"film": "CoSi2", "face": "CoSi₂(110)", "precursor": "Co(acac)2", "co_reactants": ["Si2Cl6", "H2"], "abbreviations": {"Hacac": "acetylacetone (enol), C5H8O2", "acac": "acetylacetonate, C5H7O2"}, "about": "A calculated cycle of thermal atomic layer deposition (ALD), in growth on one face of the film itself, so it says nothing of nucleation on another material. Its values are calculated, and use a measurement only where they say so. The precursor and the process may never have been tried, and volatility wasn't calculated. * marks an adsorbed species, (g) a gas and (s) a solid. Formulas show which atoms are joined, and no multiple bonds.", "caveat": "In rev-vdW-DF2's tests of this slab with Cl, CO and an adatom, a finer k-mesh than the energies' moved an energy of adsorption by up to 0.03 eV (1.8%), a wider cell (where the site was the same) by 0.02 eV (1.3%), and more held layers by 0.03 eV (1.8%), where the percentages are of those energies' mean size.", "series": ["Thermal ALD on CoSi₂(110) with Si2Cl6 and then H2, in which the metal's precursor changes", "Thermal ALD on CoSi₂(110) from Co(acac)2, in which the co-reactant changes", "Thermal ALD from Co(acac)2 and Si2Cl6 and then H2, in which the film or its face changes"], "conditions": "Co(acac)2 at 10 Pa for 2 s, then Si2Cl6 at 100 Pa for 10 s, then H2 at 100 Pa for 10 s, each followed by 5 s in vacuum.", "method": {"slab": "The slab was cut from the crystal at rev-vdW-DF2's lattice (a = 5.349 Å), and is 7.6 Å thick, with its lowest 60% of atoms held and Co and Si outermost. In rev-vdW-DF2 its surface energy is 16% above that of the lowest face that was tried, (111), at chemical potentials midway between those of the film's equilibria with its two neighbouring solids.", "dft": "Plane-wave PAW DFT in our DFT code. Each adsorbed fragment and each step was calculated alone on a slab about 11 to 14 Å wide. Learned potentials proposed poses and paths, and rev-vdW-DF2 gave the structures and the adsorbates' harmonic vibrations. r²SCAN+rVV10, optB88-vdW and RPBE are single points on those. optB88-vdW is close kin to rev-vdW-DF2, so their agreement shows little. RPBE has no dispersion, and can leave a molecule unbound on those structures, which acts as a false barrier to its landing, so its kinetics means little for bulky precursors.", "network": "The steps were listed by rule: the loss of each ligand, the scissions of small fragments, chosen transfers of H and of ligands, and the ways to volatile products. A step outside that list may be faster. A metal complex or silane that any of our cycles doses is taken only in the pose in which it lands, even where a step makes it on the face. Some have a form that is lower by 0.2 to about 2 eV, so such a step can be far too slow. A larger ligand breaks down only by the one or two routes that a rough search with the learned potential PET-MAD found easiest, and takes H in one order. That choice matters: for one Ru precursor, adding other cycles' carbon fragments cut the growth 7 to 600 times, and the precursor's own deposition thousands of times.", "rates": "Harmonic transition-state theory, on the adsorbates' own modes less a saddle's lowest, with those under 50 cm⁻¹ raised to that, and ideal gases with their full entropy. There's no tunnelling, and equivalent paths count once. Diffusion and a molecule's landing in its adsorbed state are assumed to have no barrier. An atom joins or leaves a solid, with no barrier, as a bare adatom. On a flat face a lone one usually lies well above the solid, so the last ligand may leave more easily at a real step or island. A metal atom can also do so with one of the face's O, as at a kink, and in a further run with one halogen. Either can give etching, which may or may not be real. Where DFT's layers of a compound film's own elements, or of Al or Zn, gather into islands, atoms also pass straight between those and the solids, which can speed etching as well as growth, though a step's values are a lone adatom's. Other atoms first have to leave theirs.", "simulation": "Our own mean-field rate equations, with 15 sites a nm² and nothing fitted to measurements, ran from the clean face for up to 100 cycles. Residues can go on building up for thousands, so even a growth that isn't marked as still changing may later fall, or stop. By-products never return, one with a metal, Si or B but no C or H leaves no faster than its vapour pressure in that functional allows (where it isn't also a reactant, and the calculated solids and 100 Pa of O2 can make it up; RPBE's is often many powers of ten above the others', and can give false etching), and the face keeps its structure. In a cycle, residues stay on top and block the face, and a solid that their chemical potentials favour is only noted. The precursor was also run by itself, on the steps that all its cycles on this face share, and once more with its metal's carbides, nitrides, oxides and phosphides free to grow and one atomic layer of the film within reach. Any carbon of its own can also become graphite, with no barrier, in a third such run, and in no other. In those three its own O, and its N except on a nitride, are crowded as its other fragments are. No other solid has a surface of its own, so the model can miss the growth of an oxide that ends a real window. The cycles ended sooner only where they repeated exactly, or were very slow to integrate. Any others are marked as still changing if their deposit varied by over 5% plus 0.005 atoms a nm² in the last 30, unless they swing. A swing's mean can depend on the time steps. The metal and each calculated compound of the film's two elements can grow, with no barrier to nucleation or to mixing, though a bare metal atom reaches a compound only through its pure solid, and one atomic layer of the earlier film can react in each cycle, or in the whole of a reactant's run by itself. Many windows rest on that depth. Si or B that nothing takes up stays adsorbed, so its dose limits itself by assumption. Bare foreign adatoms that are under 1e-20 a site name no solid, unless the face also holds islands of them, or bare carbon chains.", "crowding": "A fragment's binding weakens as in DFT's layers of it, or of one with the same two or more atoms other than H, and steeply beyond the densest, which a small cell can make too sharp for a large ligand. Any other, and NH3, is raised by the layer's spreading pressure times its van der Waals footprint, and if it's volatile by at most its binding. Any attraction in DFT's layers is left out, unless single atoms gather into islands. A gas with a calculated vapour pressure counts as volatile above 1e-4 Pa, a sharp switch that can itself start or stop the growth. Only this cycle's own layers lend their curves, so another cycle on this face may crowd the same fragment differently. A molecule that may lie on top of the layer takes almost no room, so one that evaporates slowly can pile up past a layer. A metal complex's saddle is raised as its reactants are, and any other by the mean of its two sides. There are no hydrogen bonds between unlike species, so NH3 and H2O are hindered too much. In 5678 of our rev-vdW-DF2 calculations of a fragment or a saddle in a layer of another, made after this rule was chosen, the mean rise was 0.52 eV, and 0.80 eV by this rule, whose mean error was 0.50 eV (77% of the rises' mean size). 40% of those layers were of O, CO, Cl or F, and 75% on pure metals. A full layer can jam, since a step's products need their whole size in it, which can give a false lack of growth. Growth can be very sensitive to those sizes: making one residue 7% smaller cut one cycle's a hundredfold, and giving fragments that differ only in H their own sizes, in place of one, moved some onsets by over 200 K, in several functionals alike. The model also assumes that H crowds only H, that bare metal atoms crowd only each other, that a co-reactant's own O, N, halogen, Si, B, Al or Zn species crowd only each other (but for O beside a halide or oxide precursor), and that all the rest crowd each other. In DFT's layers those groups do crowd each other. The assumption stands in for a real layer's defects and for reactions on top of it, so the groups' amounts can add up to more than a real face holds. One further run has a single group. Where a layer was calculated in two cells, and its lone fragment binds more strongly in the wider one than in the narrower, that gain is left out, as is any smaller repulsion."}, "checks_against_measurements": ["This model missed our pass mark against published processes (70% of each outcome right, and temperatures within 50 K, better than guessing their median and 75% in order). So did an earlier version, whose cases guided its changes. It ran at its own doses, on flat faces, and is fitted to no case, but wasn't built blind to any. Growth counted, self-limited or not, at any temperature that the paper tried, unless one foreign solid stayed favoured. The figures are rev-vdW-DF2's. Its new cases are too few for a pass. Of 6 processes that grew the metal, it grew it in 3, but all of those are just old cases with one more dose. In 6 that grew an oxide or a nitride, it grew no metal, but nothing else either. For 7 precursors, its temperatures of decomposition were a mean 219 K from the published ones (42% of the absolute temperature; +162 K with its sign), or 120 K (23%; +40 K) if their carbon can become graphite, against 85 K for guessing their median. Many of the published ones are only upper bounds, and one is disputed. On the old cases, which are no test of the changes, it grew the metal in 19 of the 24 that did (RPBE in 4, and rev-vdW-DF2 in 2 if every adsorbate crowds every other), and wrongly in 3 of the 11 that didn't. It was off by 78 K (16%; +58 K) in 18 lowest reported temperatures of growth, against 47 K for guessing, and by 267 K (50%; +255 K) in 8 of decomposition, or 126 K (24%; +37 K) with graphite, against 86 K. Temperatures outside 50 to 650 °C count as those ends, and without graphite 9 of the 15 precursors didn't decompose below 650 °C. Most of the processes that grew the metal burn the ligands of Ru, Rh or Ir, and none confirms the model's growth from a chloride, or of a silicide or an aluminide.", "The model also missed our pass mark on published processes for Co, Cu, Ni, Pt, W and four nitrides, with no silicide or aluminide among them. They were listed beforehand, but the model was then changed after runs on closely related cycles, and a few weren't calculated. In rev-vdW-DF2 it grew the metal in 13 of 15 that did (7 if every adsorbate crowds every other, and 4 in RPBE), though two of those were only a Cu precursor's own decomposition. The count stayed at 13 until more of nitrogen's steps were added, which made it 14, but that came after these results had been seen, so the gain is no test. It grew the metal in just 2 of 12 more that had been set aside as poorer tests. It grew a conducting nitride in 2 of 10 that did, and only from 450 °C. Of 28 that gave an oxide, another nitride or nothing, it wrongly grew the conductor in 11 (4 with that crowding), and nothing in 14. With O₂ or O₃ as the only co-reactant, all 12 processes of Co, Cu, Ni and W really gave oxides, but it gave the metal in 7. It was off by a mean 122 K (23% of the absolute temperature; +89 K with its sign) in 11 lowest reported temperatures of growth, most of all on the nitrides, against 79 K for guessing their median. In 11 temperatures of decomposition, many only bounds and none on Cu or Ni, it was off by 264 K (51%; +264 K), or 135 K (26%; +84 K) with graphite, against 66 K. Those figures count as 650 °C the 2 that didn't grow below that, and the 7 that didn't decompose (1 with graphite).", "Against the tabulated enthalpies of 26 whole reactions of 12 precursors (halides, carbonyls and RuO₄), for each molecule of precursor, the mean absolute error was 1.57 eV (47% of the mean size) in rev-vdW-DF2, 1.59 (47%) in r²SCAN+rVV10, 1.94 (57%) in optB88-vdW and 1.76 (52%) in RPBE. Every one was too far uphill in every method, so the methods' spread doesn't show this error. VASP repeated three of them in all but RPBE, and was a further 0.05 to 0.36 eV uphill (2% to 13% of the error). In rev-vdW-DF2, 93 differences between them of over 0.3 eV (5.1 on average) were 15% off, and 95% had the right sign. So rev-vdW-DF2 missed our pass mark (0.5 eV and 15%). For 3 that burn two precursors' ligands, the mean absolute error was 5.53 eV (8.9% of the mean size) in rev-vdW-DF2, 4.46 (7.1%) in r²SCAN+rVV10, 5.67 (9.1%) in optB88-vdW and 4.88 (7.8%) in RPBE. So rev-vdW-DF2 missed our pass mark (the same).", "Against 15 barriers of small molecules on Ru, Rh, Ir and NiAl, derived from measurements (three are those of functionals that match molecular beams, one of them RPBE), the mean absolute error was 0.41 eV (46% of the mean size) in rev-vdW-DF2, 0.50 (55%) in r²SCAN+rVV10, 0.35 (39%) in optB88-vdW and 0.16 (18%) in RPBE. On average rev-vdW-DF2 put the 7 from the gas 0.56 eV (77%) too low, the 5 splittings on the surface 0.29 eV (31%) too low and the 3 recombinations 0.28 eV (22%) too high. In rev-vdW-DF2, 29 differences between them of over 0.2 eV (0.87 on average) were 58% off, and 86% had the right sign. So rev-vdW-DF2 missed our pass mark (0.2 eV and 25%, with differences under 50% off and 85% right in sign). RPBE met it. Trends between faces are barely tested. No measured case had a halogen, a precursor or a large ligand, or was on Mo or a silicide.", "Against 9 binding energies of H, O and small molecules on Ru, Rh and Ir, derived from measurements, the mean absolute error was 0.33 eV (29% of the mean size) in rev-vdW-DF2, 0.49 (43%) in r²SCAN+rVV10, 0.33 (29%) in optB88-vdW and 0.29 (25%) in RPBE. In rev-vdW-DF2, all of them were too strong. RPBE's error is mostly that of NH₃ and two alkanes, which it binds too weakly or not at all. In rev-vdW-DF2, 7 differences between them of over 0.2 eV (0.61 on average) were 25% off, and 100% had the right sign. So rev-vdW-DF2 missed our pass mark (0.2 eV and 25%, with differences under 50% off and 85% right in sign). Trends between faces are barely tested. No measured case had a halogen, a precursor or a large ligand, or was on Mo or a compound."], "this_network": {"fragments": 101, "steps": {"with a saddle": 135, "with no saddle on their lowest proposed path": 1, "with an estimated top": 3, "dropped, since a fragment of theirs falls apart by itself": 2}, "layers": 17}, "how_steps_are_given": "Each functional's list is the reaction energy and the barrier (electronic, in eV), and log10 of the rate constant per second at 200, 300 and 400 °C. All are for the bare face, and count from reactants that lie apart, so crowding changes them. A rate is the constant times each reactant's coverage, and a landing's is for one site at its dose's pressure. The bonds and the prefactor are rev-vdW-DF2's, and the prefactor goes with the electronic barrier at 300 °C. The lists of fastest steps rank only scissions, chosen transfers and desorption, and not additions or most other reverse steps, which may be faster.", "cycle": {"simulation": "rev-vdW-DF2's at 575 °C", "outcome": "self-limited growth, off the film's composition, with solid SiO2 favoured; a dose converts or removes nearly all of the main solid within reach, so the amounts may depend on that assumed depth", "its last cycle's balance for each Co atom, to two figures, without traces but with side reactions, which an endless supply of gas can make huge": "Co(acac)2(g) + 11 Si2Cl6(g) + 9.5 H2(g) → 0.48 Co2Si(s) + 0.03 CoSi(s) + 0.11 CH3CCC(CH3)O(g) + 0.074 CH2CCCCH2(g) + 0.13 CH3CCH(g) + 22 SiCl2(g) + 0.078 C2H4(g) + 2.9 C2H2(g) + 2.8 CO(g) + 23 HCl(g) + 1.1 H2O(g)", "route": "One closed route along that cycle's net flows, for one unit of Co2Si. Others run beside it, so its net reaction needn't be the balance. On balance this route takes up no H2.", "net": {"reaction": "2 Co(acac)2(g) + 7 Si2Cl6(g) → Co2Si(s) + 13 SiCl2(g) + 6 C2H2(g) + 8 CO(g) + 16 HCl(g)", "electronic energy, and free energy at 200, 300 and 400 °C with each gas at 1 bar, in eV": {"rev-vdW-DF2": [55.37, 26.21, 20.89, 15.6], "r²SCAN+rVV10": [63.59, 34.42, 29.11, 23.82], "optB88-vdW": [55.53, 26.37, 21.05, 15.76], "RPBE": [48.67, 19.5, 14.19, 8.9]}, "agreement": "The functionals agree on the sign at 300 °C, where they differ by up to 14.92 eV, or 70% of its mean size.", "by_other_methods": {"about": "Enthalpy at 298 K, partly from measurement. The gases and the solid's free atoms are in each method, in Gaussians, with rev-vdW-DF2's vibrations. The atoms condense by their elements' measured enthalpies of sublimation (CRC Handbook, 2000), and a compound forms from its elements in rev-vdW-DF2. It has no spin–orbit coupling, whose lowering of a heavy atom would put deposition further downhill. No rate or simulation uses it. Against the tabulated enthalpies of 12 reductions of gaseous halides and oxides by H₂, the mean absolute error was 0.46 eV (20% of the mean size) in ωB97M-V, 0.55 (23%) in ωB97M(2) and 0.35 (15%) in CCSD(T). So ωB97M-V missed our pass mark (0.5 eV and 15%). On the 26 reactions by which the slabs' methods were checked, the mean absolute error was 0.72 eV (21% of the mean size) in ωB97M-V, 0.85 (25%) in ωB97M(2) and 0.32 (9.4%) in CCSD(T). On the 3 that burn ligands, the mean absolute error was 1.68 eV (2.7% of the mean size) in ωB97M-V, 1.68 (2.7%) in ωB97M(2) and 0.32 (2.1%) in CCSD(T) (on the 1 that gave a value). No scored case had Rh or Ir. The double hybrid ωB97M(2) can break down on Ni and Co complexes: it gives 4.0 eV for Ni(CO)4 → Ni + 4 CO, over twice CCSD(T)'s 1.9. No scored case had Co.", "enthalpy_at_25_°C_eV": {"ωB97M-V": 51.08, "ωB97M(2)": 51.54}}}, "doses": [{"dose": "Co(acac)2", "sum": "2 Co(acac)2(g) → 2 Co* + 4 CO(g) + 14 H2(g) + 8 C2* + 4 O*", "steps": [{"step": "Co(acac)2(g) → Co(acac)2*", "times": "2", "rev-vdW-DF2": [-3.08, 0.0, 3.7, 3.7, 3.6], "r²SCAN+rVV10": [-3.24, 0.0, 3.7, 3.7, 3.6], "optB88-vdW": [-3.13, 0.0, 3.7, 3.7, 3.6], "RPBE": [-0.18, 0.0, -2.6, -2.8, -2.9]}, {"step": "Co(acac)2* → Co(acac)* + acac*", "times": "2", "rev-vdW-DF2": [-1.63, 0.94, 3.5, 5.3, 6.5], "r²SCAN+rVV10": [-1.48, 0.51, 8.1, 9.1, 9.7], "optB88-vdW": [-1.41, 0.9, 4.0, 5.6, 6.8], "RPBE": [-1.59, 0.23, 11.1, 11.5, 11.8], "bonds_at_the_saddle": "Co–O 2.28 Å", "log10_prefactor": 13.6}, {"step": "Co(acac)* → Co(CH3C(O)CC(CH3)O)* + H*", "times": "2", "note": "Its top is the highest of several saddles.", "rev-vdW-DF2": [-0.03, 0.65, 6.7, 7.8, 8.6], "r²SCAN+rVV10": [-0.09, 0.73, 5.8, 7.1, 8.0], "optB88-vdW": [0.02, 0.7, 6.1, 7.4, 8.2], "RPBE": [-0.14, 0.53, 8.0, 8.9, 9.6], "bonds_at_the_saddle": "C–H 1.11 Å", "log10_prefactor": 13.5}, {"step": "Co(CH3C(O)CC(CH3)O)* → Co* + CH3C(O)CC(CH3)O*", "times": "2", "rev-vdW-DF2": [-0.48, 0.37, 8.7, 9.4, 9.9], "r²SCAN+rVV10": [-0.53, 0.36, 8.7, 9.4, 9.9], "optB88-vdW": [-0.57, 0.3, 9.3, 9.9, 10.3], "RPBE": [-0.43, 0.15, 10.9, 11.2, 11.5], "bonds_at_the_saddle": "Co–C 2.70 Å", "log10_prefactor": 12.6}, {"step": "acac* → CH3C(O)CC(CH3)O* + H*", "times": "2", "rev-vdW-DF2": [0.21, 0.66, 8.1, 9.1, 9.8], "r²SCAN+rVV10": [0.15, 0.7, 7.6, 8.6, 9.4], "optB88-vdW": [0.2, 0.67, 7.9, 8.9, 9.7], "RPBE": [0.23, 0.73, 7.3, 8.4, 9.2], "bonds_at_the_saddle": "C–H 1.88 Å", "log10_prefactor": 14.8}, {"step": "CH3C(O)CC(CH3)O* → CH3CCC(CH3)O* + O*", "times": "4", "rev-vdW-DF2": [-0.99, 0.58, 7.4, 8.4, 9.2], "r²SCAN+rVV10": [-1.04, 0.54, 7.8, 8.8, 9.5], "optB88-vdW": [-1.01, 0.68, 6.2, 7.5, 8.4], "RPBE": [-1.11, 0.47, 8.6, 9.4, 10.0], "bonds_at_the_saddle": "C–O 1.72 Å", "log10_prefactor": 13.5}, {"step": "CH3CCC(CH3)O* → CH3CCCCH3* + O*", "times": "4", "rev-vdW-DF2": [-0.79, 0.74, 4.8, 6.1, 7.0], "r²SCAN+rVV10": [-0.84, 0.65, 5.8, 6.9, 7.6], "optB88-vdW": [-0.82, 0.85, 3.7, 5.2, 6.2], "RPBE": [-0.79, 1.11, 0.9, 2.8, 4.2], "bonds_at_the_saddle": "C–O 1.54 Å", "log10_prefactor": 12.6}, {"step": "CH3CCCCH3* → CH3CCCCH2* + H*", "times": "4", "rev-vdW-DF2": [0.08, 0.54, 7.4, 8.2, 8.7], "r²SCAN+rVV10": [-0.12, 0.38, 9.2, 9.6, 10.0], "optB88-vdW": [0.07, 0.65, 6.2, 7.2, 7.9], "RPBE": [0.29, 0.95, 3.1, 4.6, 5.7], "bonds_at_the_saddle": "C–H 1.56 Å", "log10_prefactor": 12.9}, {"step": "CH3CCCCH2* → CH2CCCCH2* + H*", "times": "4", "rev-vdW-DF2": [0.37, 0.73, 6.2, 7.3, 8.0], "r²SCAN+rVV10": [0.3, 0.74, 6.0, 7.2, 8.0], "optB88-vdW": [0.51, 0.88, 4.5, 5.9, 6.9], "RPBE": [0.69, 1.02, 3.0, 4.7, 5.9], "bonds_at_the_saddle": "C–H 1.72 Å", "log10_prefactor": 13.6}, {"step": "CH2CCCCH2* → CH2CCCCH* + H*", "times": "4", "rev-vdW-DF2": [0.18, 0.6, 7.4, 8.4, 9.0], "r²SCAN+rVV10": [0.01, 0.55, 8.0, 8.8, 9.4], "optB88-vdW": [0.26, 0.67, 6.7, 7.8, 8.6], "RPBE": [0.29, 0.75, 5.9, 7.1, 8.0], "bonds_at_the_saddle": "C–H 1.73 Å", "log10_prefactor": 13.7}, {"step": "CH2CCCCH* → CH2CCC* + CH*", "times": "4", "rev-vdW-DF2": [0.23, 1.3, 0.3, 2.6, 4.3], "r²SCAN+rVV10": [0.05, 1.39, -0.7, 1.8, 3.6], "optB88-vdW": [0.2, 1.17, 1.7, 3.8, 5.3], "RPBE": [0.09, 1.16, 1.7, 3.8, 5.3], "bonds_at_the_saddle": "C–C 2.39 Å", "log10_prefactor": 14.0}, {"step": "CH2CCC* → CH2C* + C2*", "times": "4", "rev-vdW-DF2": [0.79, 1.68, -3.9, -0.9, 1.3], "r²SCAN+rVV10": [0.79, 1.7, -4.2, -1.1, 1.1], "optB88-vdW": [0.6, 1.6, -3.0, -0.2, 1.9], "RPBE": [0.72, 1.64, -3.5, -0.6, 1.5], "bonds_at_the_saddle": "C–C 2.31 Å", "log10_prefactor": 13.9}, {"step": "CH2C* → CHC* + H*", "times": "4", "rev-vdW-DF2": [0.41, 1.16, 2.1, 4.0, 5.4], "r²SCAN+rVV10": [0.14, 0.96, 4.3, 5.8, 6.9], "optB88-vdW": [0.56, 1.36, 0.0, 2.3, 3.9], "RPBE": [0.53, 1.21, 1.6, 3.6, 5.1], "bonds_at_the_saddle": "C–H 1.55 Å", "log10_prefactor": 14.3}, {"step": "CHC* → C2* + H*", "times": "4", "rev-vdW-DF2": [0.43, 1.29, 0.8, 3.1, 4.6], "r²SCAN+rVV10": [0.31, 1.4, -0.4, 2.0, 3.7], "optB88-vdW": [0.41, 1.31, 0.6, 2.9, 4.5], "RPBE": [0.49, 1.3, 0.7, 2.9, 4.5], "bonds_at_the_saddle": "C–H 1.61 Å", "log10_prefactor": 14.4}, {"step": "CH* → C* + H*", "times": "4", "rev-vdW-DF2": [0.91, 1.78, -4.4, -1.2, 0.9], "r²SCAN+rVV10": [0.86, 1.88, -5.4, -2.1, 0.2], "optB88-vdW": [0.91, 1.8, -4.6, -1.4, 0.8], "RPBE": [0.96, 1.86, -5.2, -1.9, 0.4], "bonds_at_the_saddle": "C–H 1.75 Å", "log10_prefactor": 14.4}, {"step": "C* + O* → CO*", "times": "4", "rev-vdW-DF2": [0.12, 2.18, -9.8, -5.7, -2.9], "r²SCAN+rVV10": [0.36, 2.5, -13.1, -8.5, -5.3], "optB88-vdW": [0.15, 2.21, -10.1, -6.0, -3.1], "RPBE": [-0.16, 2.23, -10.2, -6.1, -3.2], "bonds_at_the_saddle": "C–O 1.78 Å", "log10_prefactor": 13.5}, {"step": "CO* → CO(g)", "times": "4", "rev-vdW-DF2": [1.72, 1.72, -1.8, 1.2, 3.3], "r²SCAN+rVV10": [1.85, 1.85, -3.2, 0.1, 2.4], "optB88-vdW": [1.71, 1.71, -1.7, 1.3, 3.4], "RPBE": [1.39, 1.39, 1.7, 4.1, 5.8], "log10_prefactor": 16.3}, {"step": "2 H* → H2*", "times": "14", "rev-vdW-DF2": [0.13, 0.34, 10.7, 11.4, 11.8], "r²SCAN+rVV10": [0.29, 0.49, 9.2, 10.1, 10.7], "optB88-vdW": [0.09, 0.34, 10.7, 11.4, 11.8], "RPBE": [0.07, 0.31, 11.1, 11.7, 12.1], "bonds_at_the_saddle": "H–H 1.38 Å", "log10_prefactor": 14.4}, {"step": "H2* → H2(g)", "times": "14", "rev-vdW-DF2": [0.39, 0.39, 11.3, 11.8, 12.2], "r²SCAN+rVV10": [0.52, 0.52, 9.9, 10.7, 11.2], "optB88-vdW": [0.36, 0.36, 11.6, 12.1, 12.4], "RPBE": [0.22, 0.22, 13.0, 13.1, 13.1], "log10_prefactor": 15.3}]}, {"dose": "Si2Cl6", "sum": "Co2Si(s) + 16 Co* + 7 Si2Cl6(g) + 2 C2* + 4 O* → 2 CoSi(s) + 16 CoCl* + 13 SiCl2(g) + 4 CO(g)", "steps": [{"step": "Si2Cl6(g) → Si2Cl6*", "times": "7", "rev-vdW-DF2": [-0.58, 0.0, 4.7, 4.7, 4.6], "r²SCAN+rVV10": [-0.68, 0.0, 4.7, 4.7, 4.6], "optB88-vdW": [-0.75, 0.0, 4.7, 4.7, 4.6], "RPBE": [0.61, 0.61, -6.4, -5.1, -4.1]}, {"step": "Si2Cl6* → 2 SiCl3*", "times": "7", "note": "Its top is the highest of several saddles.", "rev-vdW-DF2": [-1.6, 0.36, 8.3, 9.0, 9.4], "r²SCAN+rVV10": [-1.75, 0.44, 7.5, 8.3, 8.8], "optB88-vdW": [-1.42, 0.42, 7.7, 8.4, 9.0], "RPBE": [-1.22, 0.67, 5.0, 6.2, 7.1], "bonds_at_the_saddle": "Si–Si 2.40 Å", "log10_prefactor": 12.1}, {"step": "SiCl3* → SiCl2* + Cl*", "times": "14", "rev-vdW-DF2": [-0.01, 0.15, 10.9, 11.2, 11.4], "r²SCAN+rVV10": [-0.1, 0.13, 11.2, 11.4, 11.6], "optB88-vdW": [0.0, 0.17, 10.6, 11.0, 11.2], "RPBE": [0.01, 0.17, 10.6, 11.0, 11.2], "bonds_at_the_saddle": "Cl–Si 2.56 Å", "log10_prefactor": 12.5}, {"step": "SiCl2* → SiCl* + Cl*", "rev-vdW-DF2": [-0.48, 0.34, 9.2, 9.9, 10.3], "r²SCAN+rVV10": [-0.7, 0.31, 9.6, 10.1, 10.5], "optB88-vdW": [-0.32, 0.47, 7.9, 8.7, 9.3], "RPBE": [-0.48, 0.35, 9.2, 9.8, 10.2], "bonds_at_the_saddle": "Si–Cl 2.61 Å", "log10_prefactor": 12.8}, {"step": "SiCl2* → SiCl2(g)", "times": "13", "rev-vdW-DF2": [2.17, 2.17, -5.4, -1.6, 1.0], "r²SCAN+rVV10": [2.61, 2.61, -10.1, -5.4, -2.2], "optB88-vdW": [2.15, 2.15, -5.2, -1.4, 1.2], "RPBE": [1.51, 1.51, 1.6, 4.2, 6.0], "log10_prefactor": 17.5}, {"step": "SiCl* → Cl* + Si*", "rev-vdW-DF2": [0.43, 0.95, 2.8, 4.5, 5.8], "r²SCAN+rVV10": [0.47, 1.23, -0.3, 2.0, 3.6], "optB88-vdW": [0.31, 0.86, 3.8, 5.4, 6.5], "RPBE": [0.6, 1.21, 0.0, 2.2, 3.8], "bonds_at_the_saddle": "Si–Cl 2.77 Å", "log10_prefactor": 12.9}, {"step": "C2* → 2 C*", "times": "2", "rev-vdW-DF2": [0.64, 1.59, -3.5, -0.6, 1.4], "r²SCAN+rVV10": [0.49, 1.84, -6.2, -2.8, -0.5], "optB88-vdW": [0.66, 1.55, -3.1, -0.3, 1.7], "RPBE": [0.55, 1.69, -4.5, -1.5, 0.7], "bonds_at_the_saddle": "C–C 2.17 Å", "log10_prefactor": 13.3}, {"step": "Co* + Cl* → CoCl*", "times": "16", "rev-vdW-DF2": [0.51, 0.56, 6.9, 8.0, 8.7], "r²SCAN+rVV10": [0.54, 0.65, 6.0, 7.2, 8.0], "optB88-vdW": [0.54, 0.54, 7.1, 8.1, 8.8], "RPBE": [0.55, 0.55, 7.2, 8.2, 8.9], "bonds_at_the_saddle": "Co–Cl 2.80 Å", "log10_prefactor": 12.9}, {"step": "C* + O* → CO*", "times": "4", "values": "as above"}, {"step": "CO* → CO(g)", "times": "4", "values": "as above"}, {"step": "Co2Si(s) + Si* → 2 CoSi(s)", "reaction_energy_eV": {"rev-vdW-DF2": -1.03, "r²SCAN+rVV10": -0.91, "optB88-vdW": -0.87, "RPBE": -0.94}}]}, {"dose": "H2", "sum": "2 CoSi(s) + 16 CoCl* + 14 H2(g) + 6 C2* → 2 Co2Si(s) + 14 Co* + 6 C2H2(g) + 16 HCl(g)", "steps": [{"step": "H2(g) → H2*", "times": "14", "rev-vdW-DF2": [-0.39, 0.0, 5.8, 5.7, 5.7], "r²SCAN+rVV10": [-0.52, 0.0, 5.8, 5.7, 5.7], "optB88-vdW": [-0.36, 0.0, 5.8, 5.7, 5.7], "RPBE": [-0.22, 0.0, 5.7, 5.5, 5.3]}, {"step": "CoCl* → Co* + Cl*", "times": "16", "rev-vdW-DF2": [-0.51, 0.05, 11.8, 11.8, 11.9], "r²SCAN+rVV10": [-0.54, 0.11, 11.1, 11.3, 11.4], "optB88-vdW": [-0.54, 0.0, 12.3, 12.3, 12.3], "RPBE": [-0.55, 0.0, 12.5, 12.5, 12.4], "bonds_at_the_saddle": "Co–Cl 2.80 Å", "log10_prefactor": 12.3}, {"step": "2 CoSi(s) → Co2Si(s) + Si*", "reaction_energy_eV": {"rev-vdW-DF2": 1.03, "r²SCAN+rVV10": 0.91, "optB88-vdW": 0.87, "RPBE": 0.94}}, {"step": "H2* → 2 H*", "times": "14", "rev-vdW-DF2": [-0.13, 0.21, 12.0, 12.3, 12.5], "r²SCAN+rVV10": [-0.29, 0.2, 12.2, 12.5, 12.7], "optB88-vdW": [-0.09, 0.25, 11.7, 12.0, 12.3], "RPBE": [-0.07, 0.24, 11.8, 12.1, 12.3], "bonds_at_the_saddle": "H–H 1.38 Å", "log10_prefactor": 14.2}, {"step": "C2* + H* → CHC*", "times": "6", "rev-vdW-DF2": [-0.43, 0.86, 4.5, 6.0, 7.1], "r²SCAN+rVV10": [-0.31, 1.09, 2.0, 4.0, 5.4], "optB88-vdW": [-0.41, 0.9, 4.0, 5.7, 6.8], "RPBE": [-0.49, 0.81, 5.0, 6.4, 7.5], "bonds_at_the_saddle": "C–H 1.61 Å", "log10_prefactor": 13.6}, {"step": "CHC* + H* → C2H2*", "times": "6", "rev-vdW-DF2": [-1.01, 0.82, 4.9, 6.4, 7.4], "r²SCAN+rVV10": [-0.97, 0.94, 3.6, 5.3, 6.4], "optB88-vdW": [-1.03, 0.9, 4.0, 5.6, 6.7], "RPBE": [-1.07, 0.85, 4.6, 6.1, 7.1], "bonds_at_the_saddle": "C–H 1.60 Å", "log10_prefactor": 13.6}, {"step": "C2H2* → C2H2(g)", "times": "6", "rev-vdW-DF2": [2.65, 2.65, -10.1, -5.3, -2.0], "r²SCAN+rVV10": [3.03, 3.03, -14.1, -8.6, -4.8], "optB88-vdW": [2.56, 2.56, -9.1, -4.5, -1.3], "RPBE": [2.01, 2.01, -3.2, 0.3, 2.8], "log10_prefactor": 18.0}, {"step": "Co* → Co(s)", "times": "2", "reaction_energy_eV": {"rev-vdW-DF2": 1.18, "r²SCAN+rVV10": 1.08, "optB88-vdW": 1.07, "RPBE": 1.26}}, {"step": "2 Co(s) + Si* → Co2Si(s)", "reaction_energy_eV": {"rev-vdW-DF2": -1.32, "r²SCAN+rVV10": -0.97, "optB88-vdW": -1.18, "RPBE": -1.12}}, {"step": "HCl* → HCl(g)", "times": "16", "rev-vdW-DF2": [0.28, 0.28, 11.7, 12.0, 12.2], "r²SCAN+rVV10": [0.34, 0.34, 10.9, 11.4, 11.7], "optB88-vdW": [0.31, 0.31, 11.3, 11.7, 12.0], "RPBE": [-0.08, 0.0, 13.0, 13.1, 13.1], "log10_prefactor": 14.4}, {"step": "Cl* + OH* → HCl* + O*", "times": "16", "rev-vdW-DF2": [0.54, 0.54, 9.1, 10.0, 10.7], "r²SCAN+rVV10": [0.65, 0.65, 7.8, 9.0, 9.9], "optB88-vdW": [0.46, 0.46, 9.9, 10.6, 10.9], "RPBE": [0.41, 0.41, 10.1, 10.5, 10.7], "bonds_at_the_saddle": "Cl–H 1.44 Å, H–O 1.43 Å", "log10_prefactor": 14.8}, {"step": "H* + O* → OH*", "times": "16", "rev-vdW-DF2": [0.55, 1.37, -0.8, 1.7, 3.4], "r²SCAN+rVV10": [0.66, 1.56, -2.8, 0.1, 2.0], "optB88-vdW": [0.6, 1.45, -1.6, 1.0, 2.9], "RPBE": [0.51, 1.36, -0.7, 1.8, 3.5], "bonds_at_the_saddle": "O–H 1.30 Å", "log10_prefactor": 13.8}]}]}, "competing_reactions": {"fastest_steps_of_each_reactant_and_ligand": {"Co(acac)2*": [{"step": "Co(acac)2* → Co(acac)* + acac*", "values": "as above"}, {"step": "Co(acac)2* → Co(CH3C(O)CC(CH3)O)(acac)* + H*", "rev-vdW-DF2": [0.56, 1.27, 2.1, 4.2, 5.6], "r²SCAN+rVV10": [0.66, 1.43, 0.4, 2.8, 4.5], "optB88-vdW": [0.7, 1.3, 1.8, 3.9, 5.5], "RPBE": [0.32, 1.31, 1.7, 3.8, 5.4], "bonds_at_the_saddle": "C–H 1.83 Å", "log10_prefactor": 15.4}, {"step": "Co(acac)2* + H* → Co(acac)* + Hacac*", "note": "Its top isn't a converged saddle, but is held where a learned potential's was.", "rev-vdW-DF2": [-1.21, -9.1, -5.1, -2.4], "r²SCAN+rVV10": [-0.93, 2.24, -10.4, -6.3, -3.3], "optB88-vdW": [-0.95, 2.11, -9.0, -5.1, -2.3], "RPBE": [-1.01, 1.92, -6.9, -3.4, -0.9], "log10_prefactor": 13.5}, {"step": "Co(acac)2* → Co(acac)2(g)", "rev-vdW-DF2": [3.08, 3.08, -11.7, -6.0, -2.0], "r²SCAN+rVV10": [3.24, 3.24, -13.3, -7.3, -3.2], "optB88-vdW": [3.13, 3.13, -12.1, -6.4, -2.3], "RPBE": [0.18, 0.18, 13.0, 13.1, 13.1], "log10_prefactor": 21.1}], "Si2Cl6*": [{"step": "Si2Cl6* → Si2Cl6(g)", "rev-vdW-DF2": [0.58, 0.58, 11.5, 12.4, 12.9], "r²SCAN+rVV10": [0.68, 0.68, 10.5, 11.5, 12.2], "optB88-vdW": [0.75, 0.75, 9.7, 10.9, 11.7], "RPBE": [-0.61, 0.0, 13.0, 13.1, 13.1], "log10_prefactor": 17.5}, {"step": "Si2Cl6* → SiCl2SiCl3* + Cl*", "note": "Its top is the highest of several saddles.", "rev-vdW-DF2": [-1.22, 0.36, 8.4, 9.0, 9.5], "r²SCAN+rVV10": [-1.34, 0.43, 7.6, 8.4, 8.9], "optB88-vdW": [-1.11, 0.42, 7.8, 8.5, 9.1], "RPBE": [-0.83, 0.66, 5.2, 6.4, 7.2], "bonds_at_the_saddle": "Cl–Si 2.17 Å", "log10_prefactor": 12.2}, {"step": "Si2Cl6* → 2 SiCl3*", "values": "as above"}], "H2*": [{"step": "H2* → 2 H*", "values": "as above"}, {"step": "H2* → H2(g)", "values": "as above"}], "acac*": [{"step": "acac* → CH3C(O)CC(CH3)O* + H*", "values": "as above"}, {"step": "acac* → CH3C(CH)O* + CH3CO*", "rev-vdW-DF2": [-0.03, 0.61, 7.5, 8.6, 9.4], "r²SCAN+rVV10": [-0.15, 0.64, 7.2, 8.3, 9.1], "optB88-vdW": [-0.02, 0.61, 7.6, 8.6, 9.4], "RPBE": [-0.21, 0.52, 8.5, 9.4, 10.1], "bonds_at_the_saddle": "C–C 2.16 Å", "log10_prefactor": 14.0}, {"step": "acac* → CH3CCHC(CH3)O* + O*", "rev-vdW-DF2": [-1.22, 0.56, 7.6, 8.5, 9.2], "r²SCAN+rVV10": [-1.37, 0.56, 7.5, 8.5, 9.2], "optB88-vdW": [-1.24, 0.59, 7.2, 8.2, 8.9], "RPBE": [-1.21, 0.67, 6.4, 7.5, 8.4], "bonds_at_the_saddle": "C–O 1.78 Å", "log10_prefactor": 13.4}]}, "the_precursor_alone": {"about": "One dose and purge of the precursor on the clean face at 400 °C, in rev-vdW-DF2's simulation.", "gases_given_off_less_taken_up_per_nm2": {"H2(g)": 4.1, "Co(acac)2(g)": -1.1, "C2H2(g)": 0.23, "CH3CCH(g)": 0.22}, "left_on_each_nm2": {"Si*": 7.1, "O*": 4.2, "Co*": 3.9, "CH2CCCCH*": 1.5, "CH2CCC*": 0.47, "C2*": 0.13}, "one_of_its_routes": "Co(acac)2(g) → Co* + 2 CH2CCCCH* + 4 H2(g) + 4 O*", "steps": [{"step": "Co(acac)2(g) → Co(acac)2*", "values": "as above"}, {"step": "Co(acac)2* → Co(acac)* + acac*", "values": "as above"}, {"step": "Co(acac)* → Co(CH3C(O)CC(CH3)O)* + H*", "values": "as above"}, {"step": "Co(CH3C(O)CC(CH3)O)* → Co* + CH3C(O)CC(CH3)O*", "values": "as above"}, {"step": "acac* → CH3C(O)CC(CH3)O* + H*", "values": "as above"}, {"step": "CH3C(O)CC(CH3)O* → CH3CCC(CH3)O* + O*", "times": "2", "values": "as above"}, {"step": "CH3CCC(CH3)O* → CH3CCCCH3* + O*", "times": "2", "values": "as above"}, {"step": "CH3CCCCH3* → CH3CCCCH2* + H*", "times": "2", "values": "as above"}, {"step": "CH3CCCCH2* → CH2CCCCH2* + H*", "times": "2", "values": "as above"}, {"step": "CH2CCCCH2* → CH2CCCCH* + H*", "times": "2", "values": "as above"}, {"step": "2 H* → H2*", "times": "4", "values": "as above"}, {"step": "H2* → H2(g)", "times": "4", "values": "as above"}]}, "by_thermodynamics": {"about": "Each reactant's most favourable overall reaction by itself or with the film, whatever its rate, among the calculated solids and this network's gases, by rev-vdW-DF2's free energy at 300 °C.", "Co(acac)2": {"reaction": "13 CoSi2(s) + Co(acac)2(g) → 14 CoSi(s) + 2 SiO2(s) + 10 SiC(s) + 7 H2(g)", "electronic energy, and free energy at 200, 300 and 400 °C with each gas at 1 bar, in eV": {"rev-vdW-DF2": [-13.3, -16.89, -17.33, -17.77], "r²SCAN+rVV10": [-13.36, -16.95, -17.39, -17.83], "optB88-vdW": [-13.88, -17.47, -17.92, -18.35], "RPBE": [-9.16, -12.75, -13.19, -13.63]}, "agreement": "The functionals agree on the sign at 300 °C, where they differ by up to 4.73 eV, or 29% of its mean size."}, "Si2Cl6": {"reaction": "Si2Cl6(g) → 1/2 Si(s) + 3/2 SiCl4(g)", "electronic energy, and free energy at 200, 300 and 400 °C with each gas at 1 bar, in eV": {"rev-vdW-DF2": [-0.11, -0.37, -0.41, -0.46], "r²SCAN+rVV10": [-0.16, -0.42, -0.46, -0.51], "optB88-vdW": [-0.07, -0.33, -0.38, -0.42], "RPBE": [-0.11, -0.38, -0.42, -0.47]}, "agreement": "The functionals agree on the sign at 300 °C, where they differ by up to 0.08 eV, or 19% of its mean size."}, "H2": "none"}, "decomposition_in_the_gas": {"method": "Single points in Gaussian bases in our DFT code, on PBE0-D3(BJ) structures, for the single steps that a search with the learned potential OrbMol-v2 found likeliest. Saddles have transition-state theory's rates, and bonds that break without one a ceiling, from rejoining at every collision. The rates are for 10 Pa of the vapour in 100 Pa of N2, and are forward ones alone, so less is lost where the products rejoin. Surfaces, chains and routes of several steps aren't counted, and can be far faster. Against 5 measured rates of silanes' and aluminium alkyls' eliminations at high pressure, the rates were off by a mean factor of 18.1 in ωB97M-V, 19.8 in PBE0-D3(BJ) and 86.0 in r²SCAN-D4. As free-energy barriers, in ωB97M-V, 8 differences between them of over 0.2 eV (0.68 on average) were 29% off, and 100% had the right sign. So ωB97M-V missed our pass mark (tenfold, with differences under 50% off and 85% right in sign). No transition metal's rate was checked, nor the slowing at low pressure. These rates aren't in the simulation.", "Co(acac)2": {"fastest_at_400_°C": "Co(acac)2 → Co(acac)(CH3) + CH3C(O)CHCO", "log10 of a ceiling on the calculated channels' forward rate per second at 200, 300 and 400 °C": {"ωB97M-V": [-13.3, -8.4, -4.9], "PBE0-D3(BJ)": [-13.6, -8.6, -5.1], "r²SCAN-D4": [-11.6, -6.2, -3.0], "ωB97M(2)": [-12.9, -8.0, -4.6]}}, "Si2Cl6": {"fastest_at_400_°C": "Si2Cl6 → SiCl4 + SiCl2", "log10 of the calculated channels' forward rate per second at 200, 300 and 400 °C": {"ωB97M-V": [-7.2, -3.5, -1.0], "PBE0-D3(BJ)": [-7.7, -3.9, -1.3], "r²SCAN-D4": [-7.7, -4.0, -1.3], "ωB97M(2)": [-8.3, -4.4, -1.7], "CCSD(T)": [-8.8, -4.8, -2.1]}}, "H2": {"fastest_at_400_°C": "H2 → 2 H", "log10 of a ceiling on the calculated channels' forward rate per second at 200, 300 and 400 °C": {"ωB97M-V": [-39.8, -31.6, -25.8], "PBE0-D3(BJ)": [-38.0, -30.1, -24.5], "r²SCAN-D4": [-39.4, -31.3, -25.6], "ωB97M(2)": [-39.8, -31.6, -25.8], "CCSD(T)": [-40.2, -31.9, -26.1]}}}}, "simulated_growth": {"about": "Simulated every 25 °C. Growth is the metal's atoms a nm² in the last cycle, and counts from 0.15. It's unlimited, as in chemical vapour deposition, if it's over 30 or if a dose of the precursor by itself still deposits over a quarter as much after 200 to 1,900 s of it, on the shared steps, which lack any traps or routes that this cycle's add. That deposit may then still be changing, by tenfold or more. What one reactant deposits otherwise is named at about that share, and etching is a net loss of the metal. Such rates assume an endless supply of gas. Self-limited growth needn't be saturated, since the cycle may clear the residues that stop a reactant by itself. A window is where growth is self-limited, the metal's share of the deposit is within 9 at.% of the film's, the precursor doesn't go on depositing with its residues, and no foreign solid is named. One is named only if it's favoured at the end of every dose (in unlimited growth, of the precursor's), among the elements and the incomplete set of compounds, nearly all binary, that were calculated. The face also has to hold over one atom a nm² of each of its foreign elements, even if only in whole ligands, so a solid may be favoured within a window too. Of several, the one that gains most for each of its atoms is named, though another may be more stable. All four functionals put every checked deposition from a halide, a carbonyl or RuO4 too far uphill, by about half of its enthalpy's mean size, so a lack of growth, or etching, may be false even where they agree.", "doubt": "The precursor's carbon has no sink in the model's main runs, so any that stays shuts the face, and limits the growth by assumption. A lack of deposition by the precursor alone, or a window's upper end, is therefore no sign that it's stable. In the other limit, if its carbon can also become graphite with no barrier, which may be too easy, the precursor alone still stops up to 650 °C in rev-vdW-DF2. Other residues, or fragments that don't reach bare C, can still shut the face, so that is no sign of stability either. Each functional takes free Co(acac)2 at its own lowest spin, with 1 unpaired electron in rev-vdW-DF2, but 3 in r²SCAN+rVV10. On the face they all began from rev-vdW-DF2's spin, so one that favours another may bind it too weakly, by up to several tenths of an eV. Near or below the simulated amounts of O*, DFT's layers rebuild the face or react, so their saturation is unsure, and a real face may go on reacting.", "rev-vdW-DF2": {"outcomes": {"50 to 475 °C": "no growth of CoSi2, with solid SiO2 favoured", "500 to 550 °C": "no growth of CoSi2, with solid SiO2 favoured; a dose converts or removes nearly all of the main solid within reach, so the amounts may depend on that assumed depth", "575 to 600 °C": "self-limited growth, off the film's composition, with solid SiO2 favoured; a dose converts or removes nearly all of the main solid within reach, so the amounts may depend on that assumed depth", "625 to 650 °C": "self-limited growth, off the film's composition; a dose converts or removes nearly all of the main solid within reach, so the amounts may depend on that assumed depth"}, "°C": [100, 150, 200, 250, 300, 350, 400], "Co in a cycle": [0, 0, 0, 0.0063, 0, 0, 0], "Si in a cycle": [-0.0052, 0, 0.015, 0.013, 0.0095, 0, 0.0062], "Co from the precursor alone, with no sink for its carbon": [0, 0, 0, 0, 0, 0, 0], "Co from the precursor alone, if its residues can form solids, and its carbon graphite, with no barrier": [0, 0, 0, 0, 0, 0.019, 0.0069], "still_changing_in_the_last_cycle": "225 to 325 °C", "where_the_film_loses_almost_only_Si,_which_can't_last": "125 °C", "C left in broken ligands by its first dose": [20, 19, 15, 9.4, 9.5, 9.6, 9.5], "at_400_°C_where_the_cycles_give_no_growth": {"left_on_each_nm2": {"Si*": 15, "O*": 9.9, "Co*": 2.5}, "most_limiting_step": "2 OH* → H2O* + O*, in the dose and purge of H2. Its barrier on the bare face is 0.34 eV. Made ten times faster both ways, it raises the growth a few cycles later from 0.0031 to 0.013, the most of 47 tried that pile up no residue. Over the last 20 of 200 more cycles the mean growth is 0.018 with that haste, and 0.0031 without."}}, "r²SCAN+rVV10": {"outcomes": {"50 to 625 °C": "no growth of CoSi2, with solid SiO2 favoured", "650 °C": "self-limited growth, off the film's composition, with solid SiO2 favoured; a dose converts or removes nearly all of the main solid within reach, so the amounts may depend on that assumed depth"}, "°C": [100, 150, 200, 250, 300, 350, 400], "Co in a cycle": [0, 0, 0, 0.0071, 0, 0, 0], "Si in a cycle": [0, 0, 0, 0.015, 0.0083, 0, 0.0063], "Co from the precursor alone, with no sink for its carbon": [0, 0, 0, 0, 0, 0, 0], "Co from the precursor alone, if its residues can form solids, and its carbon graphite, with no barrier": [0, 0, 0, 0, 0, 0, 0.015], "still_changing_in_the_last_cycle": "250 to 275 and 325 °C", "C left in broken ligands by its first dose": [12, 12, 10, 10, 10, 10, 9.7], "at_400_°C_where_the_cycles_give_no_growth": {"left_on_each_nm2": {"Si*": 15, "O*": 10, "Co*": 2.7}, "most_limiting_step": "None was confirmed. Making Si2Cl6* → 2 SiCl3* ten times faster both ways raises the growth a few cycles later from 0.0031 to 0.0076, the most of 42 tried that pile up no residue, but that gain fades. Over the last 20 of 200 more cycles the mean growth is 0.0027 with that haste, and 0.0027 without. No other step was followed so long."}}, "optB88-vdW": {"outcomes": {"50 to 400 °C": "no growth of CoSi2, with solid SiO2 favoured", "425 to 575 °C": "no growth of CoSi2, with solid SiO2 favoured; a dose converts or removes nearly all of the main solid within reach, so the amounts may depend on that assumed depth", "600 °C": "self-limited growth, off the film's composition, with solid SiO2 favoured", "625 to 650 °C": "self-limited growth, off the film's composition"}, "°C": [100, 150, 200, 250, 300, 350, 400], "Co in a cycle": [0, 0, 0, 0, 0, 0, 0], "Si in a cycle": [0, 0, 0.011, 0, 0.0067, 0, 0], "Co from the precursor alone, with no sink for its carbon": [0, 0, 0, 0, 0, 0, 0], "Co from the precursor alone, if its residues can form solids, and its carbon graphite, with no barrier": [0, 0, 0, 0, 0, 0, 0], "still_changing_in_the_last_cycle": "225 and 300 °C", "C left in broken ligands by its first dose": [22, 20, 12, 7.9, 8.8, 8.7, 8.4], "at_400_°C_where_the_cycles_give_no_growth": {"left_on_each_nm2": {"O*": 9.9, "Co*": 5.0, "CoCl*": 0.44}, "most_limiting_step": "2 OH* → H2O* + O*, in the dose and purge of H2. Its barrier on the bare face is 0.33 eV. Made ten times faster both ways, it raises the growth a few cycles later from 0.00039 to 0.0021, the most of 38 tried that pile up no residue. Over the last 20 of 200 more cycles the mean growth is 0.0024 with that haste, and 0.00039 without."}}, "RPBE": {"outcomes": {"50 to 650 °C": "no growth of CoSi2"}, "°C": [100, 150, 200, 250, 300, 350, 400], "Co in a cycle": [0, 0, 0, 0, 0, 0, 0], "Si in a cycle": [0, 0, 0, 0, 0, 0, 0], "Co from the precursor alone, with no sink for its carbon": [0, 0, 0, 0, 0, 0, 0], "Co from the precursor alone, if its residues can form solids, and its carbon graphite, with no barrier": [0, 0, 0, 0, 0, 0, 0], "C left in broken ligands by its first dose": [0.0076, 0.0057, 0, 0, 0, 0, 0], "at_400_°C_where_the_cycles_give_no_growth": {"left_on_each_nm2": {"Si*": 10, "Co*": 4.6, "O*": 0.4}, "most_limiting_step": "None was found within a few cycles, but making acac* → CH3C(O)CC(CH3)O* + H* ten times faster both ways helps later. Over the last 20 of 200 more cycles the mean growth is 0.00026 with that haste, and 0.00011 without. No other step was followed so long."}}, "rev-vdW-DF2, if every adsorbate crowds every other": {"50 to 75 °C": "no growth of CoSi2, with solid C favoured", "100 to 175 °C": "no growth of CoSi2, with solid SiO2 favoured", "200 to 275 °C": "no growth of CoSi2, with solid C favoured", "300 to 600 °C": "no growth of CoSi2, with solid SiO2 favoured", "625 to 650 °C": "no growth of CoSi2"}, "rev-vdW-DF2, if a metal atom can join or leave the film with one halogen, as at a kink": {"50 to 475 °C": "no growth of CoSi2, with solid SiO2 favoured", "500 to 550 °C": "no growth of CoSi2, with solid SiO2 favoured; a dose converts or removes nearly all of the main solid within reach, so the amounts may depend on that assumed depth", "575 to 600 °C": "self-limited growth, off the film's composition, with solid SiO2 favoured; a dose converts or removes nearly all of the main solid within reach, so the amounts may depend on that assumed depth", "625 to 650 °C": "self-limited growth, off the film's composition; a dose converts or removes nearly all of the main solid within reach, so the amounts may depend on that assumed depth"}}, "one_simulated_cycle": {"about": "Cycle 100 of rev-vdW-DF2's simulation at 575 °C, on each nm². Only the largest amounts are given.", "doses": [{"dose": "Co(acac)2", "gases_given_off_less_taken_up": {"H2(g)": 1.3, "Co(acac)2(g)": -0.21, "CO(g)": 0.15, "C2H2(g)": 0.048, "CH3CCH(g)": 0.027, "CH3CCC(CH3)O(g)": 0.023, "CH2CCCCH2(g)": 0.016}, "left_after_its_purge": {"O*": 8.6, "Co*": 5.0, "C2*": 0.78}, "change_in_solids": {"CoSi(s)": -0.18, "Co2Si(s)": 0.18, "Co(s)": 0.025}}, {"dose": "Si2Cl6", "gases_given_off_less_taken_up": {"SiCl2(g)": 4.7, "Si2Cl6(g)": -2.4, "CO(g)": 0.44, "HCl(g)": 0.018}, "left_after_its_purge": {"O*": 8.2, "Co*": 5.0, "CoCl*": 4.9, "C2*": 0.58}, "change_in_solids": {"CoSi(s)": 5.0, "Co2Si(s)": -5.0, "Co(s)": -0.053}}, {"dose": "H2", "gases_given_off_less_taken_up": {"HCl(g)": 5.0, "H2(g)": -3.3, "C2H2(g)": 0.56, "H2O(g)": 0.23, "C2H4(g)": 0.017, "CO(g)": 0.0054}, "left_after_its_purge": {"O*": 8.0, "Co*": 5.0}, "change_in_solids": {"Co2Si(s)": 4.9, "CoSi(s)": -4.9, "Co(s)": 0.03}}]}, "simulated_window_up_to_400_°C": {"rev-vdW-DF2": "none", "r²SCAN+rVV10": "none", "optB88-vdW": "none", "RPBE": "none", "agreement": "No functional has one.", "rev-vdW-DF2, if every adsorbate crowds every other": "none", "rev-vdW-DF2, if a metal atom can join or leave the film with one halogen, as at a kink": "none"}}